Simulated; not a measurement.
{"material": "amorphous Si₈₉Ba₁₁ oxide", "nominal_atomic_percent": {"Ba": 3.81, "O": 65.4, "Si": 30.8}, "how_its_cells_were_made": "The learned potential PET-MAD-S 1.6 cooled 6 melts of about 101 atoms (starting temperature 4100 to 4500 K) at 89 to 99 K/ps, with its pressure corrected to DFT's, to 45% of their starting temperature, and then to 300 K in a few ps. VASP, in r²SCAN+rVV10 without spin, then relaxed each glass's atoms and volume at 0 K. Springs kept the hot anions from pairing. So fast a quench leaves more disorder than a real glass has, and the composition may really crystallise or unmix.", "cell": "Number 3 of 6. One cell's values scatter about the glass's.", "atoms_in_the_cell": {"Ba": 4, "O": 66, "Si": 31}, "structure": {"method": "A learned potential's quench, last relaxed in r²SCAN+rVV10 by our DFT code.", "cubic_cell_side_angstrom": 11.397, "positions_angstrom": {"Ba": [[9.65, 6.34, 0.03], [7.65, 9.95, 1.84], [0.64, 8.59, 5.88], [3.93, 4.71, 9.24]], "O": [[2.19, 9.78, 7.28], [2.76, 7.63, 1.68], [9.69, 8.52, 6.62], [6.84, 1.62, 9.04], [1.82, 10.07, 1.57], [7.54, 7.9, 11.31], [6.72, 3.3, 5.27], [3.88, 7.92, 4.03], [5.32, 9.68, 2.52], [0.68, 10.94, 3.74], [10.42, 9.67, 10.6], [6.22, 3.2, 2.69], [9.43, 10.76, 3.4], [5.72, 5.64, 4.79], [0.47, 8.11, 2.83], [3.67, 1.1, 5.32], [2.69, 0.89, 2.61], [8.4, 0.78, 7.06], [0.23, 2.94, 10.99], [9.49, 5.14, 6.5], [10.27, 2.93, 1.85], [0.59, 7.95, 9.09], [1.07, 5.41, 10.11], [1.89, 0.86, 8.12], [5.34, 8.76, 9.87], [1.91, 6.14, 3.67], [0.4, 0.88, 1.36], [4.97, 10.17, 5.12], [8.33, 2.06, 3.47], [3.22, 3.15, 3.78], [8.43, 0.09, 10.55], [7.39, 7.33, 7.45], [6.74, 6.24, 2.4], [6.72, 2.02, 0.3], [4.17, 2.54, 1.25], [5.83, 0.97, 6.58], [6.41, 10.6, 8.27], [10.26, 11.21, 8.56], [10.77, 1.67, 4.12], [10.91, 6.39, 4.56], [9.76, 4.12, 4.13], [1.35, 3.29, 8.64], [8.3, 6.26, 4.45], [10.93, 1.91, 7.26], [8.18, 4.95, 8.51], [6.02, 0.98, 4.05], [5.75, 4.5, 0.56], [3.9, 10.89, 9.05], [10.55, 11.15, 5.86], [2.65, 6.42, 8.26], [4.21, 5.67, 2.44], [0.08, 5.82, 7.72], [6.15, 6.31, 9.52], [5.91, 5.03, 7.31], [5.87, 11.18, 10.74], [6.47, 8.13, 4.27], [4.23, 3.68, 6.06], [8.48, 9.29, 8.92], [1.63, 3.15, 1.73], [0.75, 8.2, 0.17], [1.51, 10.29, 9.86], [11.13, 5.73, 1.93], [9.53, 6.92, 8.79], [5.12, 6.96, 0.34], [1.81, 2.69, 6.13], [10.28, 4.28, 9.28]], "Si": [[3.22, 6.83, 3.01], [2.36, 10.73, 8.5], [1.15, 6.45, 8.74], [1.13, 2.12, 7.5], [6.99, 5.94, 8.17], [9.62, 5.49, 4.96], [3.2, 2.64, 5.32], [9.8, 2.72, 3.39], [5.66, 4.41, 5.83], [6.15, 7.57, 10.62], [1.44, 8.52, 1.58], [6.8, 6.57, 4.02], [0.52, 9.09, 10.23], [5.32, 10.3, 9.45], [1.37, 11.4, 2.34], [0.36, 6.46, 3.16], [5.12, 9.03, 3.92], [10.02, 0.57, 7.15], [5.1, 0.36, 5.26], [0.27, 2.49, 1.14], [6.99, 0.92, 10.51], [2.95, 2.45, 2.34], [5.47, 5.86, 1.45], [9.35, 10.42, 9.64], [9.81, 5.4, 8.09], [6.83, 2.38, 3.93], [0.37, 3.96, 9.76], [8.82, 8.09, 7.84], [6.91, 0.64, 7.7], [5.73, 2.99, 1.18], [10.58, 0.04, 4.23]]}}, "density": {"method": "The volume that VASP's r²SCAN+rVV10 gave after the learned potential's quench.", "known_error": "It was 4% from the measured density (root mean square) in 45 oxide glasses and dense films.", "g_per_cm3": 2.78}, "thermal_conductivity": {"method": "Calculated by the harmonic theory of Allen and Feldman, in r²SCAN+rVV10 without spin, by our plane-wave PAW DFT code. That relaxed the cell's atoms again at its volume, to 0.003 eV/Å, and found its force constants by perturbation theory, at 500 eV and Γ. They were interpolated to 4×4×4 wavevectors, with the long-ranged forces of the Born charges. A mode's diffusivity sums its couplings to the others by the heat flux, and we gave that sum's delta function a Gaussian's standard deviation of 1.5 meV, which is four spacings of the lower half of the modes. The modes have Bose–Einstein statistics, and the structure is frozen at every temperature. Anharmonicity, the long free paths of sound waves, any electrons' heat and a film's interfaces are left out.", "known_error": "It usually reads low, and it failed its check on films. For about 55 bulk oxide glasses at room temperature, it gave a median 0.8 of the measured value, and 0.65 to 1.1 for eight in ten. About a quarter of those were measured as diffusivities, which we multiplied by our own heat capacities. For 19 oxide and nitride films the median was 0.8 too, but that range was 0.5 to 1.6, and it predicted the changes between one laboratory's films no better than assuming none. In–Zn and In–Ga–Zn oxides read 0.45 to 0.75, and no oxide of Hf or Zr could be checked. Other temperatures are nearly unchecked, and the cold values can be much lower still, as Si₃N₄'s was at 100 K.", "at_300_k_w_per_m_k": 0.854, "along_x_y_and_z_at_300_k_w_per_m_k": [0.986, 0.789, 0.787], "by_temperature_w_per_m_k": {"100 K": 0.422, "150 K": 0.585, "200 K": 0.702, "250 K": 0.788, "300 K": 0.854, "400 K": 0.946, "500 K": 1.0, "600 K": 1.04}}, "dielectric_response": {"method": "Perturbation theory in r²SCAN+rVV10 by our DFT code, on a shifted 2×2×2 mesh, with the ions' part from the harmonic modes at Γ. One soft mode can dominate that part in a cell.", "known_error": "These weren't themselves checked against measurements. In 356 oxide cells both constants were a median 2% above those of a method in VASP, whose static constant erred by about 25% against measured oxides. That one was 1.6 to 1.8 times too high for five of nine films with much La or Zr, and only 0.4 to 0.6 of the four highest measured constants, those of Nb₂O₅, SrTa₂O₆, LaLuO₃ and a bismuth borate.", "electronic_dielectric_constant": 2.35, "static_dielectric_constant": 7.06, "mean_born_charges_e": {"Ba": 2.57, "O": -1.66, "Si": 3.2}}, "run_times": ["r²SCAN+rVV10 relaxation, perturbation theory with a field and Allen–Feldman sums in our DFT code (101 atoms): 505 s on 16 vCPUs (AMD EPYC)."]}